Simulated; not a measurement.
{"formula": "Sc12C5N", "space_group": "C2/m", "property": "orbital make-up of the electronic states", "method": {"name": "r²SCAN, with Löwdin's projections of the states", "program": "our DFT code", "known_error": "In our tests on 61 crystals, our DFT code and VASP agreed within 0.05 eV on a centre and 1 point on a share nine times in ten, but another choice of orbitals often changes a share by 10 to 60% of itself, and typically moves a centre by 0.1 eV, or by 0.3 for an early metal's d and 0.7 for a metal's p."}, "notes": ["Our DFT code projects the states on free atoms' orbitals, made orthogonal by Löwdin's method, and our own script averages over energy, so counts and shares are approximate.", "A shell's centre is the mean energy of the middle 80% of its filled states, over all its element's atoms, and its marks are the means around their 10% and 90% points. Its count includes its share of the bonds, so a formally empty shell has one too.", "What a shell has below the lowest energy that is counted, as in the 2s bands of N, O and F, is left out, so its count can be short.", "Energies are from the Fermi level, and states are counted down to −12 eV. A shell may have gaps between its marks, so its centre is a mean and needn't be a level. Weight in a distant band can pull a mark far out, and the centre too.", "Densities of states are of both spins, and are converged to about 5%, except beside narrow peaks and in dips. Those at the Fermi level are averaged over about 0.1 eV, so beside a steep edge they take in its tail.", "The rest of the states lies in shells that aren't named, such as most elements' outer s, or in no orbital, as between the atoms. Most metals' empty p shells aren't projected on, so their neighbours' counts and shares take in part of that weight.", "The d shell of Sc is wide enough to take in part of the neighbours' states, so its weight in the filled states and at the Fermi level can be too high."], "caution": "The crystal's structure or ground state is in some doubt; see the notes after the results.", "structure": {"cell": {"a": 5.738, "b": 9.938, "c": 11.229, "beta": 99.8}, "sites": [["Sc", "4i", 0.1326, 0, 0.3888], ["Sc", "4i", 0.297, 0, 0.8887], ["Sc", "8j", 0.1281, 0.3348, 0.3888], ["Sc", "8j", 0.2041, 0.1663, 0.1112], ["C", "2a", 0, 0, 0], ["C", "4g", 0, 0.3332, 0], ["C", "4h", 0, 0.1667, 0.5], ["N", "2d", 0, 0.5, 0.5]], "relaxed_in": "r²SCAN", "starting_structure": "a calculated one from the Alexandria database"}, "values": {"filled_shells": {"Sc 3d": {"electrons_per_atom": 1.7, "centre_eV": -1.92, "lower_mark_eV": -6.1, "upper_mark_eV": -0.3}, "C 2p": {"electrons_per_atom": 3.5, "centre_eV": -2.38, "lower_mark_eV": -3.6, "upper_mark_eV": -1.3}, "N 2p": {"electrons_per_atom": 4.3, "centre_eV": -3.94, "lower_mark_eV": -4.4, "upper_mark_eV": -2.5}}, "states_at_the_fermi_level_per_eV_per_atom": 0.41, "mean_states_per_eV_per_atom_in_ranges_from_the_fermi_level": {"−1.5 to 0 eV": 0.5, "−0.3 to 0 eV": 0.47, "0 to 0.3 eV": 0.51, "0 to 1.5 eV": 0.7}, "shares_at_the_fermi_level_percent": {"Sc 3d": 86, "C 2p": 3, "the rest": 11}, "states_at_the_fermi_level_per_eV_per_atom_of_its_element": {"Sc 3d": 0.53, "C 2p": 0.038, "N 2p": 0.031}}, "ground_state": {"method": "r²SCAN", "program": "our DFT code", "energy_above_hull_meV_per_atom": 14, "magnetic_order": "ferrimagnetic"}, "notes_on_the_results": {"notes": ["Within 1.5 eV of the Fermi level the density of states, per eV and atom and averaged over about 0.1 eV, is highest (0.94) at +1.30 eV. Within 1.5 eV of the Fermi level it is lowest (0.23) at −1.30 eV.", "The remaining notes are on the crystal's structure and ground state.", "DFT often gives a metal weak moments that the real one lacks, so this one's may not be real."]}, "run_times": {"this_property": ["Our DFT code, r²SCAN single point with density of states (18 atoms, 196 k-points, 1,176-point k-mesh for the density of states, spin-polarised): 2.2 min on 16 vCPUs (AMD EPYC)."]}}